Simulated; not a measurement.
{"formula": "Cs10Po4Se", "space_group": "I4/m", "property": "Bader charges", "method": {"name": "r²SCAN+rVV10, with Bader's analysis of the density", "program": "our DFT code", "known_error": "In our tests on over 100 crystals, our DFT code's and VASP's mean charges of an element differed by 0.01 e in the median, and by about 0.3 e at most, in perchlorates, where our DFT code's match a calculation with all the electrons."}, "notes": ["A Bader charge is not an oxidation state: in a salt it's usually smaller, and in an alloy it also counts how the atoms share the space.", "Our own script averages the atoms' charges, and gives any maximum of the density on a bond between two like atoms of a non-metal or metalloid to those atoms.", "The values leave out spin–orbit coupling.", "The remaining notes are on the crystal's structure and ground state.", "Nearly all the compounds of Po from which the hull is built are copies of like elements' compounds, so a missing competing phase is likelier than usual.", "Without spin–orbit coupling, the gap in r²SCAN+rVV10 of a compound of Pb, Bi or Po can be far wider than the real one, as it is in PbTe and Bi₂Te₃.", "With spin–orbit coupling a gap in r²SCAN+rVV10 is usually too narrow, so it needn't be nearer the real one than the gap without."], "values": {"mean_charges_e": {"Cs": 0.73, "Po": -1.44, "Se": -1.5}, "mean_basin_volumes_Å3": {"Cs": 44.1, "Po": 72.0, "Se": 53.5}}, "structure": {"cell": {"a": 14.053, "c": 8.908}, "sites": [["Cs", "4d", 0, 0.5, 0.25], ["Cs", "16i", 0.0957, 0.1918, 0.2379], ["Po", "8h", 0.2033, 0.399, 0], ["Se", "2a", 0, 0, 0]], "relaxed_in": "r²SCAN+rVV10", "starting_structure": "a guess, made by putting other elements into another crystal's structure, with its cell estimated from like compounds, by learned potentials and a fit to DFT's volumes"}, "ground_state": {"method": "r²SCAN+rVV10", "program": "our DFT code", "energy_above_hull_meV_per_atom": 29, "magnetic_order": "none"}, "notes_on_the_results": {"notes": ["The basins leave out 11% of the cell, where the density is under 0.001 electrons per bohr³."]}, "run_times": {"this_property": ["Our DFT code, r²SCAN+rVV10 single point with Bader charges (15 atoms, 45 k-points): 29 s on 16 vCPUs (Intel Xeon)."]}}